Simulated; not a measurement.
{"formula": "LiTlPbCl6", "space_group": "P-31c", "property": "Bader charges", "method": {"name": "r²SCAN+rVV10, with Bader's analysis of the density", "program": "our DFT code", "known_error": "In our tests on over 100 crystals, our DFT code's and VASP's mean charges of an element differed by 0.01 e in the median, and by about 0.3 e at most, in perchlorates, where our DFT code's match a calculation with all the electrons."}, "notes": ["A Bader charge is not an oxidation state: in a salt it's usually smaller, and in an alloy it also counts how the atoms share the space.", "Our own script averages the atoms' charges, and gives any maximum of the density on a bond between two like atoms of a non-metal or metalloid to those atoms.", "The values leave out spin–orbit coupling.", "The remaining notes are on the crystal's structure and ground state.", "The gap of a halide in r²SCAN+rVV10 is typically 25 to 35% too narrow, by our tests."], "structure": {"cell": {"a": 6.596, "c": 12.407}, "sites": [["Li", "2c", "1/3", "2/3", 0.25], ["Tl", "2d", "2/3", "1/3", 0.25], ["Pb", "2b", 0, 0, 0], ["Cl", "12i", 0.0066, 0.3644, 0.1317]], "relaxed_in": "r²SCAN+rVV10", "starting_structure": "a calculated one from the Alexandria database"}, "values": {"mean_charges_e": {"Li": 0.91, "Tl": 1.41, "Pb": 1.38, "Cl": -0.62}, "mean_basin_volumes_Å3": {"Li": 3.6, "Tl": 17.6, "Pb": 24.3, "Cl": 31.2}}, "ground_state": {"method": "r²SCAN+rVV10", "program": "our DFT code", "energy_above_hull_meV_per_atom": 20, "magnetic_order": "none"}, "run_times": {"this_property": ["Our DFT code, r²SCAN+rVV10 single point with Bader charges (18 atoms, 108 k-points): 6 s on 16 vCPUs (AMD EPYC)."]}}